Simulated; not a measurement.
{"formula": "Tl3ScPa2Te6", "space_group": "C2/m", "property": "relaxed structure and formation energy", "method": {"name": "r²SCAN+rVV10", "program": "dft", "known_error": "On compounds of Pa to Cm in our tests, with or without rVV10, it missed over 50 measured formation enthalpies by 0.07 to 0.08 eV per atom and 147 volumes by 2.2% on average. Its competing phases and elements may have used any of our builds. Put on one zero, their energies agreed within 0.13 meV per atom in nine of ten, but about one magnetic run in fifty ended in another state."}, "notes": ["A learned potential took the relaxation's first steps, and DFT finished it. No distortion of lower symmetry was looked for, except any that an order of spins or orbitals brings, so the crystal may be unstable against one.", "The values with spin–orbit coupling rest on a further run, with no atom moved and the spins started along c. All the others leave it out. With Pa to Cm we haven't tested the coupling's effect on the formation energy against measurement, and it can differ much between functionals and between programs.", "The hull is built from a list of measured and predicted phases of these elements, in the same method. Most of those were relaxed by a learned potential and then loosely by DFT, which in a few left the potential's cell as it was.", "In our tests the cohesive energies of 22 transition metals missed by 0.4 eV per atom on average, and a compound carries its elements' errors in proportion.", "In our tests the cohesive energies of Th to Cm missed by up to 1 eV per atom.", "Without spin–orbit coupling, which lowers free atoms of Tl, Pb, Bi and Po, the cohesive energy is too high.", "The states at the Fermi level are averaged over about 0.1 eV.", "A label such as Tl1 counts that element's sites, in the structure's order.", "Our list of phases has no other structure of this formula, so none was compared.", "Few compounds of Pa have been made, so a missing competing phase is likelier than usual.", "A partly filled 5f shell has several states in r²SCAN, and a calculation can end in one that is up to 0.1 eV per atom above the lowest, with another gap and another ranking of the magnetic orders. In our tests, r²SCAN's volumes for metals with moments on uranium, plutonium or americium ran from 6% too small to 15% too large.", "Protactinium has no stable isotope, so this crystal is radioactive.", "DFT can miss strong correlation in the 5f bands of protactinium, so the real states at the Fermi level may be quite different.", "r²SCAN+rVV10 can give a metal moments that are too large, or that the real one lacks, and can choose the wrong order."], "caution": "Some of these results are doubtful; see the notes after them.", "structure": {"cell": {"a": 7.463, "b": 12.767, "c": 8.693, "beta": 106.27}, "sites": [["Tl", "2a", 0, 0, 0], ["Tl", "4g", 0, 0.3261, 0], ["Sc", "2d", 0, 0.5, 0.5], ["Pa", "4h", 0, 0.1594, 0.5], ["Te", "4i", 0.2599, 0, 0.727], ["Te", "8j", 0.2282, 0.3383, 0.7125]], "relaxed_in": "r²SCAN+rVV10", "before_relaxation": {"source": "a calculated one from the Alexandria database", "space_group": "C2/m", "cell": {"a": 7.453, "b": 12.865, "c": 8.816, "beta": 106.32}, "sites": [["Tl", "2a", 0, 0, 0], ["Tl", "4g", 0, 0.3294, 0], ["Sc", "2d", 0, 0.5, 0.5], ["Pa", "4h", 0, 0.1647, 0.5], ["Te", "4i", 0.2509, 0, 0.7176], ["Te", "8j", 0.2316, 0.3383, 0.7126]]}}, "values": {"formation_energy_eV_per_atom": -0.842, "energy_above_hull_meV_per_atom": 45, "cohesive_energy_eV_per_atom": 4.18, "band_gap_eV": 0.0, "states_at_fermi_level_per_eV_per_atom": 0.49, "unenhanced_sommerfeld_coefficient_mJ_per_K2_per_mol_of_atoms": 1.16, "density_g_per_cm3": 7.88, "volume_Å3_per_atom": 33.13, "magnetic_order": "ferromagnetic", "kind_of_order_is_decided_in_this_method": false, "net_moment_μB_per_formula_unit": 4.0, "formation_energy_with_spin_orbit_eV_per_atom": -0.805, "band_gap_with_spin_orbit_eV": 0.0, "states_at_fermi_level_with_spin_orbit_per_eV_per_atom": 0.57, "dimensions_of_bonding": 3, "is_polar": false, "nearest_neighbours_Å": {"Sc–Te": 2.97, "Pa–Te": 3.1, "Tl–Te": 3.38}, "neighbours": {"Tl1": "6 Te (4 at 3.43 and 2 at 3.46 Å) [TlTe₆ octahedron, angles 74 to 106°]", "Tl2": "6 Te (2 at 3.38, 2 at 3.40 and 2 at 3.45 Å) [TlTe₆ octahedron, angles 74 to 105°]", "Sc": "6 Te (4 at 2.97 and 2 at 3.01 Å) [ScTe₆ octahedron, angles 86 to 94°]", "Pa": "6 Te (2 at 3.10, 2 at 3.11 and 2 at 3.13 Å) [PaTe₆ octahedron, angles 86 to 98°]", "Te1": "1 Sc at 3.01 Å, 2 Pa at 3.11 Å and 3 Tl (2 at 3.38 and 1 at 3.46 Å)", "Te2": "1 Sc at 2.97 Å, 2 Pa at 3.10 and 3.13 Å and 3 Tl (1 at 3.40, 1 at 3.43 and 1 at 3.45 Å)"}, "lowest_mixture_of_other_formulas": [{"formula": "TlScTe2", "space_group": "R-3m", "share_of_atoms": 0.333, "formation_energy_eV_per_atom": -1.079, "structure_is_from": "the Materials Project"}, {"formula": "Pa7Te12", "space_group": "P-6", "share_of_atoms": 0.288, "formation_energy_eV_per_atom": -1.039, "structure_is_by_analogy": true}, {"formula": "Tl2Pa2Te5", "space_group": "Cmce", "share_of_atoms": 0.273, "formation_energy_eV_per_atom": -0.834, "structure_is_from": "OQMD"}, {"formula": "Tl", "share_of_atoms": 0.106}], "energy_above_that_mixture_meV_per_atom": 45}, "notes_on_the_results": {"notes": ["Through its 6 Te, each Tl shares edges with 6 Tl, 2 Sc and 4 Pa, and corners with 2 Sc and 4 Pa. Through its 6 Te, Sc shares edges with 6 Tl and 6 Pa, and corners with 6 Tl. Through its 6 Te, Pa shares edges with 6 Tl, 3 Sc and 3 Pa, and corners with 6 Tl.", "The formation energy is relative to hcp Tl, hcp Sc (ferromagnetic in r²SCAN+rVV10, unlike the real metal; the moments lower that metal by about 40 meV per Sc atom), tetragonal Pa and trigonal Te.", "The moments on protactinium are the spins alone, without the orbital moment, which opposes the spin and is usually as large or larger. The real moments on protactinium, and their order, may be quite different, and in many such metals they vanish.", "The magnetic order is undecided, since the lowest states are too close to rank with confidence."]}, "run_times": {"relaxation_and_ground_state": ["The learned potential PET-MAD, first guess at the structure, which DFT may not use (12 atoms): 11 s on 4 vCPUs (Intel Xeon).", "r²SCAN+rVV10 single point (12 atoms, 24 k-points, spin-polarised): 39 s on 4 vCPUs (Intel Xeon).", "r²SCAN+rVV10 single point, 18 runs (light settings): from 8 s (12 atoms, 108 k-points) to 3.8 min (24 atoms, 64 k-points, spin-polarised) on 16 vCPUs, summing to 19 min.", "r²SCAN+rVV10 relaxation, 5 runs (spin-polarised): from 32 s (12 atoms, 100 k-points, 7 steps) to 5.4 min (48 atoms, 60 k-points, 4 steps) on 16 vCPUs, summing to 13 min.", "r²SCAN+rVV10 single point with band energies, 3 runs (12 atoms, 240 k-points, spin-polarised): from 39 s (bands at 196 k-points) to 53 s (bands at 10 k-points) on 16 vCPUs, summing to 2.3 min.", "r²SCAN+rVV10 single point with density of states (12 atoms, 48 k-points, 384-point k-mesh for the density of states, spin-polarised): 58 s on 16 vCPUs (Intel Xeon).", "r²SCAN+rVV10+SOC single point with density of states (12 atoms, 48 k-points, 384-point k-mesh for the density of states): 92 s on 16 vCPUs (Intel Xeon).", "Together these used 9.7 vCPU-hours."]}}